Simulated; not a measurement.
{"formula": "Mg6ZnCrO8", "space_group": "P4/mmm", "property": "band gap", "method": {"name": "HSE06, without phonons or spin–orbit coupling", "program": "dft", "known_error": "In our tests HSE06 left no gap in two magnets that are measured to have one of about 1 eV or more."}, "notes": ["The calculation keeps the crystal's symmetry, so it could miss a gap that needs orbitals or charges to order, or atoms to pair.", "The remaining notes are on the crystal's structure and ground state.", "r²SCAN+U can choose the wrong magnetic order, or give one to a crystal that really has none."], "caution": "The crystal's structure or ground state is in some doubt; see the notes after the results.", "structure": {"cell": {"a": 4.256, "c": 8.423}, "sites": [["Mg", "1a", 0, 0, 0], ["Mg", "1b", 0, 0, 0.5], ["Mg", "4i", 0, 0.5, 0.2493], ["Zn", "1c", 0.5, 0.5, 0], ["Cr", "1d", 0.5, 0.5, 0.5], ["O", "2e", 0, 0.5, 0.5], ["O", "2f", 0, 0.5, 0], ["O", "2g", 0, 0, 0.2499], ["O", "2h", 0.5, 0.5, 0.2503]], "relaxed_in": "r²SCAN+U (U = 1 eV on Cr)", "starting_structure": "a calculated one from the Materials Project"}, "values": {"band_gap_eV": 0.0, "sizes_of_the_largest_moments_within_atomic_spheres_μB": {"Cr": 3.19}}, "ground_state": {"method": "r²SCAN+U", "program": "dft", "energy_above_hull_meV_per_atom": 108, "band_gap_eV": 0.0, "magnetic_order": "antiferromagnetic", "kind_of_order_is_decided_in_this_method": false}, "notes_on_the_results": {"notes": ["The remaining notes are on the crystal's structure and ground state.", "The magnetic order is undecided, since the lowest states are too close to rank with confidence.", "The Cr ions lie on a symmetry axis and, by a rough count from the net moment, may have their d level partly filled, and no run started from a Jahn–Teller distortion that alternates from ion to ion. So r²SCAN+U could have missed a gap that needs such a distortion, or an order of the orbitals or charges.", "The ground state's Fermi level lies about 1.4 eV above a gap of about 0.6 eV, with 2 electrons between them for every 32 atoms.", "The crystal comes out as a metal with its U, which suits insulators: a U favours moments, and an order of charges or orbitals that would open a gap can be missed."]}, "run_times": {"this_property": ["HSE06 single point with band energies, 2 runs (32 atoms, 50 k-points, bands at 3 k-points, spin-polarised): 78 s to 1.7 min each on 16 vCPUs (AMD EPYC).", "PBEsol+U single point, 2 runs (32 atoms, 16 k-points, spin-polarised): 12 to 52 s each on 4 vCPUs.", "PBEsol+U search for the lowest filling of the orbitals (32 atoms, 16 k-points, spin-polarised, light settings): 75 s on 4 vCPUs (AMD EPYC).", "Together these used 57 vCPU-minutes."]}}